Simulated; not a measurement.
{"material": "amorphous Fe₆₁B₂₉Cu₁₀", "nominal_atomic_percent": {"B": 29.0, "Cu": 10.0, "Fe": 61.0}, "how_its_cells_were_made": "The learned potential PET-OMat-S 1.0 cooled 4 melts of about 100 atoms (starting temperature 2400 to 2700 K) at 66 to 75 K/ps, with its pressure corrected to DFT's, to 45% of their starting temperature, and then to 300 K in a few ps. VASP, in r²SCAN at one k-point, with collinear spin from a ferromagnetic start, then relaxed each glass's atoms and volume at 0 K. So fast a quench leaves more disorder than a real glass has, and the composition may really crystallise or unmix.", "cell": "Number 2 of 4. One cell's values scatter about the glass's.", "atoms_in_the_cell": {"B": 30, "Cu": 10, "Fe": 62}, "structure": {"method": "A learned potential's quench, relaxed in r²SCAN by VASP.", "cubic_cell_side_angstrom": 10.013, "positions_angstrom": {"B": [[4.68, 0.04, 2.59], [1.49, 3.1, 6.97], [9.0, 6.32, 7.74], [5.5, 0.43, 1.05], [2.33, 7.52, 1.45], [0.22, 0.13, 7.07], [7.51, 4.8, 2.04], [2.44, 5.03, 9.39], [3.33, 5.64, 8.0], [6.36, 9.61, 6.07], [9.08, 8.75, 1.01], [1.53, 4.34, 2.13], [5.03, 2.97, 4.12], [0.31, 3.64, 1.09], [9.42, 5.66, 9.28], [4.11, 1.66, 7.81], [8.47, 0.4, 1.01], [8.67, 4.57, 8.03], [4.31, 3.59, 1.26], [4.89, 3.35, 7.63], [1.69, 7.67, 3.85], [3.68, 8.79, 8.61], [5.81, 8.78, 2.1], [1.65, 1.0, 1.02], [3.71, 5.49, 3.82], [5.5, 8.09, 6.25], [3.07, 6.78, 4.76], [7.27, 0.31, 8.42], [7.5, 9.74, 4.56], [1.2, 9.21, 5.94]], "Cu": [[5.25, 7.49, 9.1], [1.23, 0.75, 4.43], [8.74, 1.42, 4.21], [7.84, 3.07, 6.11], [9.52, 3.71, 4.42], [1.83, 3.09, 4.95], [7.18, 3.5, 3.82], [5.59, 5.99, 7.26], [3.95, 7.47, 2.91], [5.76, 4.24, 5.65]], "Fe": [[8.22, 0.34, 6.49], [3.0, 0.65, 9.22], [2.31, 3.16, 0.47], [7.12, 1.59, 0.06], [1.06, 2.36, 2.63], [3.67, 1.22, 4.06], [1.66, 8.87, 7.96], [3.02, 8.93, 4.99], [2.82, 7.13, 9.5], [9.15, 9.9, 8.93], [3.13, 5.0, 6.01], [6.3, 4.0, 0.72], [5.98, 6.72, 1.42], [6.15, 1.38, 4.83], [6.14, 1.61, 7.28], [4.83, 2.41, 9.63], [4.04, 8.78, 0.81], [2.29, 9.42, 2.6], [3.29, 3.56, 3.06], [9.6, 9.02, 4.5], [2.33, 1.03, 6.56], [9.98, 0.16, 2.32], [8.43, 6.6, 1.14], [1.27, 6.2, 8.0], [5.3, 0.06, 9.04], [7.43, 7.84, 5.4], [4.66, 4.98, 9.45], [9.53, 6.56, 4.46], [5.58, 2.23, 2.29], [7.06, 0.45, 2.56], [7.26, 8.24, 7.79], [3.53, 1.39, 1.55], [10.0, 2.0, 6.27], [8.38, 2.55, 2.0], [9.54, 8.1, 6.81], [8.59, 2.26, 8.27], [0.97, 5.8, 0.68], [5.35, 4.84, 2.84], [7.34, 5.98, 3.71], [7.29, 6.09, 9.11], [3.58, 7.38, 6.92], [3.26, 5.49, 1.46], [9.61, 7.66, 9.3], [7.8, 8.25, 2.9], [4.39, 9.79, 6.81], [1.59, 5.39, 3.87], [6.71, 3.82, 8.32], [0.34, 7.62, 2.3], [1.25, 9.04, 0.37], [8.54, 4.09, 0.18], [0.24, 4.79, 6.39], [9.88, 1.8, 0.4], [5.2, 6.6, 4.86], [4.08, 2.55, 5.93], [7.86, 5.66, 6.2], [5.47, 9.05, 4.22], [9.51, 4.95, 2.49], [7.07, 8.87, 0.3], [2.96, 3.5, 8.13], [1.04, 1.5, 8.51], [0.58, 3.88, 8.81], [1.4, 7.11, 5.81]]}}, "density": {"method": "The volume that VASP's r²SCAN gave after the learned potential's quench.", "known_error": "Against 31 measured amorphous metals it was 3% high on average, and its root-mean-square error in a change was 9%.", "g_per_cm3": 7.31}}